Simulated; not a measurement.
{"formula": "RbFeIrO6", "space_group": "C2", "property": "orbital make-up of the electronic states", "method": {"name": "r²SCAN+U (U = 2.5 eV on Fe), with Löwdin's projections of the states", "program": "our DFT code", "known_error": "In our tests on eleven compounds of Cr to Ni, VASP's U, which acts on other orbitals than our DFT code's, gave the d states 1 to 9 points more of the valence edge, in one made the lowest empty state another band's, and moved the d states' centre up by up to 0.4 eV and the anion's p down by up to 0.6 in the five where those were compared, while another choice of orbitals often changes a share by 10 to 60% of itself."}, "notes": ["Our DFT code projects the states on free atoms' orbitals, made orthogonal by Löwdin's method, and our own script averages over energy, so counts and shares are approximate.", "A shell's centre is the mean energy of the middle 80% of its filled states, over all its element's atoms, and its marks are the means around their 10% and 90% points. Its count includes its share of the bonds, so a formally empty shell has one too.", "What a shell has below the lowest energy that is counted, as in the 2s bands of N, O and F, is left out, so its count can be short.", "Energies are from the valence-band top, and states are counted down to −12 eV, or −17 for Rb 4p. A shell may have gaps between its marks, so its centre is a mean and needn't be a level. Weight in a distant band can pull a mark far out, and the centre too.", "The U lowers the filled states of the shell that it acts on and raises the empty ones, so these figures depend on its size.", "The shares of the highest filled and the lowest empty state are means over any states that are degenerate with them. Those within 0.3 eV can differ, since a flatter band nearby can outweigh that state.", "The rest of the states lies in shells that aren't named, such as most elements' outer s, or in no orbital, as between the atoms. Most metals' empty p shells aren't projected on, so their neighbours' counts and shares take in part of that weight.", "These states are calculated without spin–orbit coupling, which would split Ir 5d and Rb 4p.", "The remaining notes are on the crystal's structure and ground state.", "The magnetic orders were compared without spin–orbit coupling, which is strong on Ir, and can change which is lowest.", "r²SCAN+U can choose the wrong magnetic order, or give one to a crystal that really has none."], "caution": "The crystal's structure or ground state is in some doubt; see the notes after the results.", "values": {"filled_shells": {"Rb 4p": {"electrons_per_atom": 6.0, "centre_eV": -8.81, "lower_mark_eV": -8.9, "upper_mark_eV": -8.4}, "Fe 3d": {"electrons_per_atom": 5.6, "centre_eV": -5.6, "lower_mark_eV": -7.3, "upper_mark_eV": -1.9}, "Ir 5d": {"electrons_per_atom": 5.8, "centre_eV": -5.69, "lower_mark_eV": -7.1, "upper_mark_eV": -1.1}, "O 2p": {"electrons_per_atom": 4.8, "centre_eV": -3.12, "lower_mark_eV": -6.6, "upper_mark_eV": -1.0}}, "shares_within_0.3_eV_of_the_valence_band_top_percent": {"O 2p": 64, "Ir 5d": 29, "Fe 3d": 5, "the rest": 2}, "shares_within_0.3_eV_of_the_conduction_band_bottom_percent": {"O 2p": 57, "Ir 5d": 34, "Fe 3d": 6, "the rest": 3}, "shares_of_the_highest_filled_state_percent": {"O 2p": 64, "Ir 5d": 27, "Fe 3d": 8, "the rest": 1}, "shares_of_the_lowest_empty_state_percent": {"O 2p": 51, "Ir 5d": 42, "Fe 3d": 2, "the rest": 5}, "other_spins_edge_below_the_valence_band_top_eV": 0.25, "other_spins_edge_above_the_conduction_band_bottom_eV": 0.06, "top_and_bottom_have_opposite_spins": true}, "structure": {"cell": {"a": 5.328, "b": 8.645, "c": 6.219, "beta": 92.78}, "sites": [["Rb", "2a", 0, 0, 0], ["Fe", "2b", 0, 0.6812, 0.5], ["Ir", "2b", 0, 0.3386, 0.5], ["O", "4c", 0.1034, 0.5183, 0.6707], ["O", "4c", 0.1849, 0.2209, 0.687], ["O", "4c", 0.1969, 0.8215, 0.6591]], "relaxed_in": "r²SCAN+U (U = 2.5 eV on Fe)", "starting_structure": "a calculated one from the Alexandria database"}, "ground_state": {"method": "r²SCAN+U", "program": "our DFT code", "energy_above_hull_meV_per_atom": 100, "magnetic_order": "ferrimagnetic", "kind_of_order_is_decided_in_this_method": false}, "notes_on_the_results": {"notes": ["The highest energy at which Rb 4p holds most of the states is −8.67 eV, and the next band begins 1.10 eV above that.", "The remaining notes are on the crystal's structure and ground state.", "The crystal's relaxation began in space group P312 with 9 atoms in the primitive cell, and didn't keep that symmetry.", "The magnetic order is undecided, since the lowest states are too close to rank with confidence.", "The electrons with a U may settle in several states, and this is the lowest that a search found in this cell.", "The crystal has moments on Ir, which has no U, and in our tests on such compounds the gap in r²SCAN+U was typically a third of HSE06's."]}, "run_times": {"this_property": ["Our DFT code, r²SCAN+U single point with density of states (9 atoms, 245 k-points, 1,296-point k-mesh for the density of states, spin-polarised): 97 s on 16 vCPUs (Intel Xeon)."]}}